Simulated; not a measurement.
{"material": "AgIn with Ni on 4 of 10 Ag sites", "family": "alloyed compounds of solder joints and wire bonds", "design": {"compound": "AgIn", "pad_additive": "Ni", "pad_percent": 40, "solder_additive": "none", "solder_percent": 30}, "formula": "Ag3Ni2In5", "started_from": "a structure of the plain compound from a list of calculated crystals, which a learned potential may have relaxed", "space_group_of_that_start": "Pm-3m", "method": "r²SCAN, at 0 K, with the cell and atoms relaxed and without spin–orbit coupling", "check_against_measurements": {"summary": "For plain compounds the change of volume passed its check against diffraction, where differences between two missed by 1.6 percentage points (root mean square, 106 crystals), or 2.1 for those of Fe and Co (19). So did an additive's effect on it in alloys without Fe or Co, missing by 0.8 in 10 series. The heat was compared with calorimetry on 52 crystals, and on 11 additions, whose effects it missed by 3.7 kJ for each mole of atoms, against a bar of 2.5, and the energy above rivals is unchecked.", "properties": {"change of volume": {"bar": "missed, with an error in an additive's effect of 1.01 percentage points in alloys with Fe or Co, the only ones that missed, against a bar of 1 and 1.7 for predicting no change", "least_change_taken_as_resolved": "2.2 percentage points"}, "heat of reaction": {"bar": "missed, with an error in a change of 11 kJ for each mole of atoms, against a bar of 8 and 27 for predicting no change", "least_change_taken_as_resolved": "11.1 kJ/mol of atoms"}}}, "warnings": "The compound is in the lowest of the ordered structures that were tried, which isn't always the one that is known, and it may form only when hot or under pressure. Most measured compounds of Cu, Ni, Fe and Co give out more heat than is calculated, so a positive heat needn't mean that one doesn't form. The rivals are the elements and a list of binary compounds, calculated in the same way, with no solid solutions or ternary compounds. Phonons aren't tested.", "volume_change_on_forming_from_the_solid_elements_percent": -6.32, "heat_of_formation_kJ_per_mole_of_atoms": -3.91, "energy_above_its_rivals_kJ_per_mole_of_atoms": 9.59, "rivals_lowest_mixture_by_shares_of_the_atoms": {"Ag9In4": 0.433, "Ni2In3": 0.3, "Ni3In7": 0.267}, "largest_move_of_an_atom_on_relaxing_angstrom": 1.12, "largest_strain_of_the_cells_shape_percent": 30.9, "passes_the_test_of_stability": false, "test_of_stability": "On relaxing, no atom moves by over 0.6 Å and the cell's shape strains by at most 12%. The crystal also lies at most 5 kJ for each mole of atoms above its rivals, or, if the compound without additives already lies above its own rivals, at most 5 kJ more than that.", "volume_cubic_angstrom_per_atom": 19.136, "density_g_per_cm3": 8.808, "structure_before_relaxing": {"cell_angstrom": [[7.5023, 0.0, 0.0], [-3.0009, 6.876, 0.0], [-1.5005, -0.6549, 7.3215]], "symbols": ["In", "Ag", "In", "Ag", "In", "Ag", "In", "Ni", "In", "Ni", "In", "Ag", "In", "Ag", "In", "Ni", "In", "Ag", "In", "Ni"], "fractional_positions": [[0.5, 0.9, 0.7], [0.75, 0.7, 0.85], [0.5, 0.1, 0.3], [0.75, 0.9, 0.45], [-0.0, 0.9, 0.2], [0.25, 0.7, 0.35], [0.5, 0.3, 0.9], [0.75, 0.1, 0.05], [0.0, 0.1, 0.8], [0.25, 0.9, 0.95], [0.5, 0.5, 0.5], [0.75, 0.3, 0.65], [-0.0, 0.3, 0.4], [0.25, 0.1, 0.55], [0.5, 0.7, 0.1], [0.75, 0.5, 0.25], [0.0, 0.5, 0.0], [0.25, 0.3, 0.15], [0.0, 0.7, 0.6], [0.25, 0.5, 0.75]]}, "structure_after_relaxing": {"cell_angstrom": [[8.3031, 1.0397, -0.8664], [-2.2109, 6.09, -0.1424], [-3.0276, -2.0899, 7.6557]], "symbols": ["In", "Ag", "In", "Ag", "In", "Ag", "In", "Ni", "In", "Ni", "In", "Ag", "In", "Ag", "In", "Ni", "In", "Ag", "In", "Ni"], "fractional_positions": [[0.44718, 0.88382, 0.79843], [0.82042, 0.85504, 0.84696], [0.55282, 0.11618, 0.20157], [0.73258, 0.8569, 0.45233], [-0.10086, 0.89223, 0.22778], [0.33004, 0.83592, 0.34078], [0.5845, 0.44008, 0.89033], [0.78685, 0.19523, 0.05669], [0.10086, 0.10777, 0.77222], [0.21315, 0.80477, 0.94331], [0.5, 0.5, 0.5], [0.66996, 0.16408, 0.65922], [0.08085, 0.4463, 0.38543], [0.26742, 0.1431, 0.54767], [0.4155, 0.55992, 0.10967], [0.75276, 0.50852, 0.25086], [0.0, 0.5, -0.0], [0.17958, 0.14496, 0.15304], [-0.08085, 0.5537, 0.61457], [0.24724, 0.49148, 0.74914]]}, "additives_sites": "One ordered arrangement, the lowest that the learned potential PET-MAD found on relaxing candidates. It also gave the starting volume.", "unused_percentage": "Where the design's additive is \"none\", nothing is added, and the percentage beside it has no effect.", "run_times": ["search of arrangements with the learned potential PET-MAD (20 atoms): 76 s on 16 vCPUs (AMD EPYC).", "r²SCAN relaxation of the cell, 2 runs (20 atoms): 1,287 to 4,160 s each on 16 vCPUs (AMD EPYC).", "r²SCAN bands in the DFT code (20 atoms): 65 s on 16 vCPUs (AMD EPYC)."]}